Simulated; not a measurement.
{"formula": "Mg2Co2Ge", "space_group": "P4/mbm", "property": "orbital make-up of the electronic states", "method": {"name": "r²SCAN, with Löwdin's projections of the states", "program": "our DFT code", "known_error": "In our tests on 61 crystals, our DFT code and VASP agreed within 0.05 eV on a centre and 1 point on a share nine times in ten, but another choice of orbitals often changes a share by 10 to 60% of itself, and typically moves a centre by 0.1 eV, or by 0.3 for an early metal's d and 0.7 for a metal's p."}, "notes": ["Our DFT code projects the states on free atoms' orbitals, made orthogonal by Löwdin's method, and our own script averages over energy, so counts and shares are approximate.", "A shell's centre is the mean energy of the middle 80% of its filled states, over all its element's atoms, and its marks are the means around their 10% and 90% points. Its count includes its share of the bonds, so a formally empty shell has one too.", "Energies are from the Fermi level, and states are counted down to −12 eV, or −17 for Ge 4s and Ge 4p. A shell may have gaps between its marks, so its centre is a mean and needn't be a level. Weight in a distant band can pull a mark far out, and the centre too.", "Densities of states are of both spins, and are converged to about 5%, except beside narrow peaks and in dips. Those at the Fermi level are averaged over about 0.1 eV, so beside a steep edge they take in its tail.", "The rest of the states lies in shells that aren't named, such as most elements' outer s, or in no orbital, as between the atoms. Most metals' empty p shells aren't projected on, so their neighbours' counts and shares take in part of that weight.", "The remaining notes are on the crystal's structure and ground state.", "r²SCAN puts the magnetic metals Cr, Fe and Co too low in energy beside many of their compounds, so one that has been made can seem unstable, most of all where that element is among its competing phases.", "r²SCAN can give a metal moments that are too large, or that the real one lacks, and can choose the wrong order."], "structure": {"cell": {"a": 5.952, "c": 4.255}, "sites": [["Mg", "4g", 0.1692, 0.6692, 0], ["Co", "4h", 0.3674, 0.8674, 0.5], ["Ge", "2b", 0, 0, 0.5]], "relaxed_in": "r²SCAN", "starting_structure": "a calculated one from the Alexandria database"}, "values": {"filled_shells": {"Co 3d": {"electrons_per_atom": 8.0, "centre_eV": -2.44, "lower_mark_eV": -4.0, "upper_mark_eV": -1.1}, "Ge 4s": {"electrons_per_atom": 1.6, "centre_eV": -9.72, "lower_mark_eV": -10.9, "upper_mark_eV": -5.0}, "Ge 4p": {"electrons_per_atom": 3.6, "centre_eV": -4.09, "lower_mark_eV": -6.2, "upper_mark_eV": -1.7}}, "states_at_the_fermi_level_per_eV_per_atom": 0.8, "mean_states_per_eV_per_atom_in_ranges_from_the_fermi_level": {"−1.5 to 0 eV": 0.58, "−0.3 to 0 eV": 0.57, "0 to 0.3 eV": 0.9, "0 to 1.5 eV": 0.59}, "shares_at_the_fermi_level_percent": {"Co 3d": 70, "Ge 4p": 11, "Ge 4s": 1, "the rest": 18}, "states_at_the_fermi_level_per_eV_per_atom_of_its_element": {"Co 3d": 1.4, "Ge 4s": 0.052, "Ge 4p": 0.42}}, "ground_state": {"method": "r²SCAN", "program": "our DFT code", "energy_above_hull_meV_per_atom": 168, "magnetic_order": "antiferromagnetic"}, "notes_on_the_results": {"notes": ["Within 1.5 eV of the Fermi level the density of states, per eV and atom and averaged over about 0.1 eV, is highest (1.63) at −1.40 eV. It stays above half of that from −2.12 to −1.12 eV, which reaches beyond those 1.5 eV. Within 1.5 eV of the Fermi level it is lowest (0.038) at −0.60 eV."]}, "run_times": {"this_property": ["Our DFT code, r²SCAN single point with density of states (20 atoms, 144 k-points, 968-point k-mesh for the density of states, spin-polarised): 75 s on 16 vCPUs (AMD EPYC)."]}}